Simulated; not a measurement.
{"formula": "FeMo2O8(O2)", "space_group": "P-1", "property": "electric field gradients and quadrupole couplings", "method": {"name": "r²SCAN+rVV10", "program": "dft", "known_error": "In our tests on 74 crystals, none a known magnet or with a U, 83 quadrupole couplings lay typically 10% from the measured ones, but small ones can be far off, and in four salts with nearly degenerate d orbitals Fe's Mössbauer splittings were mostly 1.6 to 3 times too large."}, "notes": ["The gradients are for atoms at rest. Vzz is the tensor's principal value of largest size. A coupling is the size of eQVzz/h, for the isotope's tabulated quadrupole moment Q (Stone, IAEA, INDC(NDS)-0833, 2021). A site's number counts its element's sites in the structure's order.", "The gradients are those of the magnetic state, whose order, uneven filling of the orbitals or slight distortion can give a site a gradient or an asymmetry that the structure's symmetry forbids. Where it makes a site's atoms differ, the largest is given. An NQR line leaves out the hyperfine field of that order, which would split it.", "The remaining notes are on the crystal's structure and ground state.", "Without a U, the gap in r²SCAN+rVV10 of a compound with moments on an open d shell can be several times too narrow.", "r²SCAN+rVV10 can choose the wrong magnetic order, or give one to a crystal that really has none."], "caution": "Some of these results are doubtful; see the notes after them.", "values": {"sites": {"Fe": {"Vzz_1e21_V_per_m2": -5.61, "asymmetry": 0.51}, "Mo1": {"Vzz_1e21_V_per_m2": 11.8, "asymmetry": 0.84, "isotope": "95Mo", "quadrupole_coupling_size_MHz": 6.28, "highest_NQR_line_MHz": 1.7}, "Mo2": {"Vzz_1e21_V_per_m2": 10.2, "asymmetry": 0.6, "isotope": "95Mo", "quadrupole_coupling_size_MHz": 5.43, "highest_NQR_line_MHz": 1.53}, "O1": {"Vzz_1e21_V_per_m2": -4.96, "asymmetry": 0.55, "Vzz_axis": "at 78° to its shortest bond (to Mo)", "isotope": "17O", "quadrupole_coupling_size_MHz": 3.07, "highest_NQR_line_MHz": 0.875}, "O2": {"Vzz_1e21_V_per_m2": 10.9, "asymmetry": 0.55, "Vzz_axis": "towards a neighbouring O", "isotope": "17O", "quadrupole_coupling_size_MHz": 6.72, "highest_NQR_line_MHz": 1.92}, "O3": {"Vzz_1e21_V_per_m2": 3.4, "asymmetry": 0.77, "Vzz_axis": "at 23° to its shortest bond (to Mo)", "isotope": "17O", "quadrupole_coupling_size_MHz": 2.1, "highest_NQR_line_MHz": 0.578}, "O4": {"Vzz_1e21_V_per_m2": 2.68, "asymmetry": 0.98, "isotope": "17O", "quadrupole_coupling_size_MHz": 1.66, "highest_NQR_line_MHz": 0.441}, "O5": {"Vzz_1e21_V_per_m2": -10.8, "asymmetry": 0.93, "Vzz_axis": "at 84° to its shortest bond (to Mo)", "isotope": "17O", "quadrupole_coupling_size_MHz": 6.69, "highest_NQR_line_MHz": 1.79}, "O6": {"Vzz_1e21_V_per_m2": 4.15, "asymmetry": 0.51, "Vzz_axis": "at 18° to its shortest bond (to Mo)", "isotope": "17O", "quadrupole_coupling_size_MHz": 2.57, "highest_NQR_line_MHz": 0.736}, "O7": {"Vzz_1e21_V_per_m2": 2.44, "asymmetry": 0.49, "Vzz_axis": "at 56° to its shortest bond (to Mo)", "isotope": "17O", "quadrupole_coupling_size_MHz": 1.51, "highest_NQR_line_MHz": 0.435}, "O8": {"Vzz_1e21_V_per_m2": 13.9, "asymmetry": 0.06, "Vzz_axis": "towards a neighbouring O", "isotope": "17O", "quadrupole_coupling_size_MHz": 8.6, "highest_NQR_line_MHz": 2.58}, "O9": {"Vzz_1e21_V_per_m2": 13.9, "asymmetry": 0.01, "Vzz_axis": "towards a neighbouring O", "isotope": "17O", "quadrupole_coupling_size_MHz": 8.62, "highest_NQR_line_MHz": 2.58}, "O10": {"Vzz_1e21_V_per_m2": -2.47, "asymmetry": 0.83, "Vzz_axis": "at 19° to its shortest bond (to Mo)", "isotope": "17O", "quadrupole_coupling_size_MHz": 1.53, "highest_NQR_line_MHz": 0.416}}}, "structure": {"cell": {"a": 7.249, "b": 7.524, "c": 6.749, "alpha": 71.61, "beta": 87.97, "gamma": 85.72}, "sites": [["Fe", "2i", 0.0461, 0.1561, 0.0941], ["Mo", "2i", 0.0789, 0.2678, 0.546], ["Mo", "2i", 0.2774, 0.533, 0.7879], ["O", "2i", 0.0225, 0.1064, 0.8146], ["O", "2i", 0.0119, 0.4974, 0.3144], ["O", "2i", 0.1769, 0.7056, 0.9061], ["O", "2i", 0.1298, 0.1263, 0.3866], ["O", "2i", 0.1937, 0.6909, 0.5117], ["O", "2i", 0.2371, 0.3146, 0.9922], ["O", "2i", 0.2893, 0.3392, 0.6043], ["O", "2i", 0.3857, 0.922, 1.1881], ["O", "2i", 0.4932, 0.9895, 0.7811], ["O", "2i", 0.5064, 0.5573, 0.7714]], "relaxed_in": "r²SCAN+rVV10", "starting_structure": "a calculated one from the Alexandria database"}, "ground_state": {"method": "r²SCAN+rVV10", "program": "dft", "energy_above_hull_meV_per_atom": 154, "magnetic_order": "antiferromagnetic"}, "notes_on_the_results": {"notes": ["By Löwdin's projections, O2's p orbital along the axis of Vzz holds 1.36 electrons, and the two across it 1.70 each on average; O8's p orbital along the axis of Vzz holds 1.17 electrons, and the two across it 1.49 each on average; O9's p orbital along the axis of Vzz holds 1.17 electrons, and the two across it 1.48 each on average. These counts move charge from anions to cations, so they compare only between sites with like neighbours, and to about 0.03 electron. In our tests such counts followed large changes of a gradient, but not always those of about 10%.", "Where the asymmetry is near 1, Vzz's sign and axis say little.", "The remaining notes are on the crystal's structure and ground state.", "The crystal's relaxation moved far from the starting structure."]}, "run_times": {"this_property": ["r²SCAN+rVV10 single point with electric field gradients (26 atoms, 120 k-points, spin-polarised): 1.8 min on 16 vCPUs (Intel Xeon).", "r²SCAN+rVV10 single point (26 atoms, 120 k-points, spin-polarised): 3.6 min on 16 vCPUs (Intel Xeon).", "Together these used 86 vCPU-minutes."]}}